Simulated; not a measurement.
{"series": "Capture at the levels of Mg_Al–v_O in α-Al₂O₃", "what_changes": "the charge", "about": "These values are gathered from the members' own records, and the series may have further members that aren't given here. A pair of members is compared in the methods that have both. The methods disagree on it if two put it in opposite orders, each by more than any stated margin, and it's otherwise too close to tell if one is within that margin. Signs are counted likewise. A percentage is null where the mean size is within the margin. Agreement between methods doesn't show that they're right.", "quantities": [{"quantity": "the level above the valence band, in eV", "methods_and_checks": ["DFT, in supercells of 120 to 224 sites, with the screened hybrid HSE06, r²SCAN with 1/ε∞ of exact exchange (DD-r²SCAN), the middle-range hybrid HISS and plain r²SCAN. Each has its own band edges and its own curves, along the line between the two charges' minima. A small v is a vacancy. HSE06's levels passed their lab check, missing 55 measured ones, mostly in Si, Ge and GaN, by 0.13 eV on average (10% of the gap), while HISS's and r²SCAN's failed it. HSE06's differences within a host missed by 0.14 eV, nearly their own mean size, its only three in oxides were about 0.4 eV too shallow, and no gate oxide or silicon nitride was checked."], "members": [{"member": "(+1/0)", "HSE06": 3.92, "DD-r²SCAN": 4.98, "HISS": 4.63, "r²SCAN": 3.07}, {"member": "(0/-1)", "HSE06": 4.65, "DD-r²SCAN": 5.88, "HISS": 5.41, "r²SCAN": 3.92}], "agreement": {"margin": 0.03, "all methods": {"on_each_member's_sign": {"agree": 2, "disagree": 0}, "on_each_pair's_order": {"disagree": 0}}, "DD-r²SCAN against HSE06": {"on_each_member's_sign": {"agree": 2, "disagree": 0}, "on_each_pair's_order": {"disagree": 0}, "mean_difference": 1.15, "mean_absolute_difference_as_percent_of_the_mean_size": 26.7, "mean_absolute_difference_in_changes_between_members_as_percent_of_their_mean_size": 23.3}, "HISS against HSE06": {"on_each_member's_sign": {"agree": 2, "disagree": 0}, "on_each_pair's_order": {"disagree": 0}, "mean_difference": 0.735, "mean_absolute_difference_as_percent_of_the_mean_size": 17.2, "mean_absolute_difference_in_changes_between_members_as_percent_of_their_mean_size": 6.8}, "r²SCAN against HSE06": {"on_each_member's_sign": {"agree": 2, "disagree": 0}, "on_each_pair's_order": {"disagree": 0}, "mean_difference": -0.79, "mean_absolute_difference_as_percent_of_the_mean_size": 18.4, "mean_absolute_difference_in_changes_between_members_as_percent_of_their_mean_size": 16.4}}}, {"quantity": "the mean of the two charges' relaxation energies, in eV", "methods_and_checks": ["DFT, in supercells of 120 to 224 sites, with the screened hybrid HSE06, r²SCAN with 1/ε∞ of exact exchange (DD-r²SCAN), the middle-range hybrid HISS and plain r²SCAN. Each has its own band edges and its own curves, along the line between the two charges' minima. A small v is a vacancy. These missed their lab check: 20 in HSE06, mostly in GaN, were too large by 0.17 eV on average (53% of their mean), as an offset and not a factor, though changes within a host were good to 28%."], "members": [{"member": "(+1/0)", "HSE06": 1.57, "DD-r²SCAN": 1.65, "HISS": 1.67, "r²SCAN": 1.55}, {"member": "(0/-1)", "HSE06": 1.61, "DD-r²SCAN": 1.67, "HISS": 1.7, "r²SCAN": 1.57}], "agreement": {"margin": 0.03, "all methods": {"on_each_member's_sign": {"agree": 2, "disagree": 0}, "on_each_pair's_order": {"agree": 0, "disagree": 0}}, "DD-r²SCAN against HSE06": {"on_each_member's_sign": {"agree": 2, "disagree": 0}, "on_each_pair's_order": {"agree": 0, "disagree": 0}, "mean_difference": 0.07, "mean_absolute_difference_as_percent_of_the_mean_size": 4.4, "mean_absolute_difference_in_changes_between_members_as_percent_of_their_mean_size": 50.0}, "HISS against HSE06": {"on_each_member's_sign": {"agree": 2, "disagree": 0}, "on_each_pair's_order": {"agree": 0, "disagree": 0}, "mean_difference": 0.095, "mean_absolute_difference_as_percent_of_the_mean_size": 6.0, "mean_absolute_difference_in_changes_between_members_as_percent_of_their_mean_size": 25.0}, "r²SCAN against HSE06": {"on_each_member's_sign": {"agree": 2, "disagree": 0}, "on_each_pair's_order": {"agree": 0, "disagree": 0}, "mean_difference": -0.03, "mean_absolute_difference_as_percent_of_the_mean_size": 1.9, "mean_absolute_difference_in_changes_between_members_as_percent_of_their_mean_size": 50.0}}}, {"quantity": "the classical barrier to capturing an electron, in eV, where the level is in the gap and the curves give one under 2.5", "methods_and_checks": ["DFT, in supercells of 120 to 224 sites, with the screened hybrid HSE06, r²SCAN with 1/ε∞ of exact exchange (DD-r²SCAN), the middle-range hybrid HISS and plain r²SCAN. Each has its own band edges and its own curves, along the line between the two charges' minima. A small v is a vacancy. These missed their lab check: half of 16 in HSE06 were 0.12 to 2.3 eV where the measured activation energy is under 0.09, so a high one doesn't show that the real capture is slow."], "members": [{"member": "(+1/0)", "note": "HSE06's, DD-r²SCAN's and r²SCAN's rest on an extended curve."}, {"member": "(0/-1)"}]}, {"quantity": "the classical barrier to capturing a hole, in eV, where the level is in the gap and the curves give one under 2.5", "methods_and_checks": ["DFT, in supercells of 120 to 224 sites, with the screened hybrid HSE06, r²SCAN with 1/ε∞ of exact exchange (DD-r²SCAN), the middle-range hybrid HISS and plain r²SCAN. Each has its own band edges and its own curves, along the line between the two charges' minima. A small v is a vacancy. These missed their lab check: half of 16 in HSE06 were 0.12 to 2.3 eV where the measured activation energy is under 0.09, so a high one doesn't show that the real capture is slow."], "members": [{"member": "(+1/0)"}, {"member": "(0/-1)", "note": "r²SCAN's rests on an extended curve."}]}]}